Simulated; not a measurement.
{"formula": "Ba2AuAl4Si3", "space_group": "P-4m2", "property": "Mössbauer parameters", "of": {"nucleus": "197Au"}, "method": {"name": "r²SCAN", "program": "dft", "known_error": "Those of linear gold(I) were 11 to 38% too small, and those of square-planar gold(III) up to 1.9 mm/s off, most of all where the measured one is near zero."}, "notes": ["Spin–orbit coupling is left out, which can move the gradients at and beside Au. In our tests it moved some heavy elements' by next to nothing, and Bi's in Bi₂Se₃ by over half.", "The line was fitted to shifts from −1.47 to +2.45 mm/s, so one outside that range may be further off."], "values": {"sites": {"Au": {"isomer_shift_mm_per_s": null, "quadrupole_splitting_mm_per_s": -2.63, "Vzz_1e21_V_per_m2": -24.8, "asymmetry": 0, "Vzz_axis": "along c"}}}, "structure": {"cell": {"a": 4.579, "c": 10.486}, "sites": [["Ba", "2g", 0, 0.5, 0.2471], ["Au", "1a", 0, 0, 0], ["Al", "1c", 0.5, 0.5, 0.5], ["Al", "1d", 0, 0, 0.5], ["Al", "2g", 0, 0.5, 0.881], ["Si", "1b", 0.5, 0.5, 0], ["Si", "2g", 0, 0.5, 0.6226]], "relaxed_in": "r²SCAN", "starting_structure": "a calculated one from the Alexandria database"}, "ground_state": {"method": "r²SCAN", "program": "dft", "energy_above_hull_meV_per_atom": 90, "magnetic_order": "none"}, "notes_on_the_results": {"notes": ["The parameters are for atoms at rest. Velocities are for the γ ray of 77.3 keV. The splitting has the sign of eQVzz, for the ground level's tabulated quadrupole moment Q of +547 mb (Stone, IAEA, INDC(NDS)-0833, 2021).", "At Au the isomer shift comes out as +5.17 mm/s.", "By Löwdin's projections in the DFT code, Au's d orbitals hold 9.58 electrons, and dxy + dx²−y² − (dxz + dyz)/2 − dz² is +0.01, with z along the axis of Vzz. These counts move charge from anions to cations, so they compare only between sites with like neighbours, and to about 0.03 electron. A positive imbalance makes Vzz more positive, but uneven p orbitals, which aren't counted, often outweigh it.", "The isomer shift is against a source in Pt, from the density at the nucleus by a straight line that is fitted to the measured shifts of 12 sites. It misses those by nearly a fifth of their range, so the shift isn't given as a value."]}, "run_times": {"this_property": ["r²SCAN single point with electric field gradients (10 atoms, 1,800 k-points): 56 s on 4 vCPUs (Intel Xeon).", "r²SCAN single point with electric field gradients on a coarser k-mesh as a check (10 atoms, 800 k-points): 31 s on 4 vCPUs (Intel Xeon).", "r²SCAN single point (10 atoms, 384 k-points): 20 s on 4 vCPUs (AMD EPYC).", "Together these used 7.1 vCPU-minutes."]}}